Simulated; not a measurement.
{"formula": "GaAlTeO6", "space_group": "P4_2nm", "property": "phonon spectrum", "method": {"name": "harmonic phonons by finite displacements in r²SCAN", "program": "The DFT code for the forces and phonopy 4.13 for the interpolation, with our own scripts for the force constants and sums", "known_error": "In our tests of r²SCAN on insulators without moments, the highest optical frequency at Γ, without any longitudinal shift, was typically 1.3% from the measured one (91 crystals) and the entropy at 298 K 1.2% (62), with nine in ten within about 6 and 4%, but one soft polar mode was 30% too low."}, "notes": ["The force constants are from frozen waves at 6 distinct wavevectors, on a superlattice that is at least 9 Å across.", "The LO–TO splitting is from Born charges and ε∞ found by perturbation theory with r²SCAN.", "The optical frequencies at Γ are without the shift of the longitudinal modes.", "On a superlattice under 10 Å across the displacements may be off by 5% or more, since it has few of the long waves on which they rest.", "The sums over the modes are given whether or not the crystal survives to each temperature, and leave out anharmonicity and thermal expansion.", "An instability between the calculated wavevectors could be missed, as could a weak one to a uniform strain.", "The Debye temperature is that of a Debye spectrum with the same mean frequency, and can lie far from the usual one, which rests on the sound waves.", "The dispersion's lines are in the reciprocal axes of the conventional cell, and run from Γ up to the wave that doubles the primitive cell. A point with * is interpolated, which is least sure for the lowest branches, and can make a real mode imaginary. At ζ = 0 the longitudinal modes have their shift for that direction. On a superlattice under 10 Å across, a low mode with * can be off by half or more, as one was in our test of HfVGe.", "The values leave out spin–orbit coupling.", "The remaining notes are on the crystal's structure and ground state.", "The gap in r²SCAN is typically 20 to 30% too narrow, by our tests."], "values": {"has_imaginary_modes": false, "highest_frequency_cm-1": 828, "optical_frequencies_at_gamma_cm-1": [132, 132, 154, 187, 187, 203, 234, 234, 238, 278, 288, 306, 306, 320, 320, 321, 331, 331, 371, 371, 377, 397, 401, 401, 424, 449, 451, 471, 471, 518, 537, 537, 550, 550, 587, 601, 613, 636, 636, 655, 657, 657, 670, 670, 693, 700, 731, 773, 782, 794, 815], "highest_longitudinal_frequency_at_gamma_cm-1": 824, "frequencies_at_zone_boundary_cm-1": {"Z": [84, 84, 86, 86, 161, 161, 187, 187, 197, 197, 228, 228, 276, 276, 306, 306, 325, 325, 330, 330, 339, 339, 378, 378, 393, 393, 439, 439, 441, 441, 486, 486, 513, 513, 563, 563, 595, 595, 630, 630, 634, 634, 660, 660, 668, 668, 704, 704, 727, 727, 791, 791, 811, 811], "M": [126, 126, 139, 139, 166, 166, 198, 198, 217, 217, 262, 262, 298, 298, 301, 301, 314, 314, 317, 317, 329, 329, 336, 336, 412, 412, 440, 440, 451, 451, 481, 481, 537, 537, 556, 556, 566, 566, 574, 574, 578, 578, 629, 629, 667, 667, 684, 684, 776, 776, 790, 790, 804, 804], "A": [128, 128, 135, 135, 181, 181, 206, 213, 237, 237, 265, 272, 272, 274, 291, 291, 300, 303, 314, 320, 326, 326, 327, 330, 413, 413, 442, 452, 452, 459, 491, 491, 532, 539, 539, 545, 565, 566, 579, 580, 584, 584, 628, 628, 669, 669, 681, 681, 770, 775, 787, 798, 802, 805], "X": [145, 145, 174, 174, 183, 183, 197, 197, 198, 198, 237, 237, 268, 268, 294, 294, 302, 302, 343, 343, 351, 351, 359, 359, 390, 390, 427, 427, 439, 439, 475, 475, 532, 532, 541, 541, 552, 552, 576, 576, 593, 593, 668, 668, 688, 688, 718, 718, 763, 763, 781, 781, 821, 821], "R": [158, 158, 174, 174, 183, 183, 194, 194, 215, 215, 244, 244, 250, 250, 295, 295, 312, 312, 324, 324, 342, 342, 354, 354, 393, 393, 416, 416, 449, 449, 490, 490, 519, 519, 547, 547, 561, 561, 574, 574, 588, 588, 669, 669, 698, 698, 704, 704, 762, 762, 800, 800, 807, 807]}, "dispersion_cm-1": {"(ζ, 0, 0)": {"ζ = 0": [0, 0, 0, 132, 132, 154, 187, 187, 203, 234, 238, 245, 278, 288, 306, 312, 320, 320, 321, 331, 353, 371, 377, 390, 397, 401, 424, 449, 451, 462, 471, 474, 518, 537, 539, 550, 558, 587, 601, 613, 636, 643, 655, 657, 659, 670, 693, 700, 731, 773, 782, 794, 815, 824], "ζ = 1/4*": [84, 103, 130, 143, 148, 180, 186, 196, 197, 220, 228, 243, 279, 282, 291, 310, 311, 319, 328, 345, 362, 362, 364, 372, 381, 414, 415, 437, 444, 455, 468, 476, 527, 538, 539, 542, 549, 575, 587, 593, 597, 616, 656, 671, 682, 688, 697, 719, 754, 765, 772, 792, 817, 824], "ζ = 1/2": [145, 145, 174, 174, 183, 183, 197, 197, 198, 198, 237, 237, 268, 268, 294, 294, 302, 302, 343, 343, 351, 351, 359, 359, 390, 390, 427, 427, 439, 439, 475, 475, 532, 532, 541, 541, 552, 552, 576, 576, 593, 593, 668, 668, 688, 688, 718, 718, 763, 763, 781, 781, 821, 821]}, "(ζ, ζ, 0)": {"ζ = 0": [0, 0, 0, 132, 132, 154, 187, 187, 203, 234, 238, 245, 278, 288, 306, 312, 320, 320, 321, 331, 353, 371, 377, 390, 397, 401, 424, 449, 451, 462, 471, 474, 518, 537, 539, 550, 558, 587, 601, 613, 636, 643, 655, 657, 659, 670, 693, 700, 731, 773, 782, 794, 815, 824], "ζ = 1/4*": [85, 114, 137, 166, 183, 190, 191, 195, 202, 222, 227, 253, 258, 281, 286, 313, 316, 322, 324, 330, 345, 349, 365, 377, 381, 412, 415, 438, 449, 452, 469, 477, 526, 532, 541, 548, 563, 564, 577, 582, 604, 625, 632, 661, 669, 676, 692, 723, 756, 770, 780, 793, 809, 825], "ζ = 1/2": [126, 126, 139, 139, 166, 166, 198, 198, 217, 217, 262, 262, 298, 298, 301, 301, 314, 314, 317, 317, 329, 329, 336, 336, 412, 412, 440, 440, 451, 451, 481, 481, 537, 537, 556, 556, 566, 566, 574, 574, 578, 578, 629, 629, 667, 667, 684, 684, 776, 776, 790, 790, 804, 804]}, "(0, 0, ζ)": {"ζ = 0": [0, 0, 0, 132, 132, 154, 187, 187, 203, 234, 234, 238, 278, 288, 306, 306, 320, 320, 329, 331, 331, 371, 371, 377, 397, 401, 401, 424, 451, 454, 471, 471, 537, 537, 550, 550, 587, 601, 612, 636, 636, 655, 657, 657, 670, 670, 693, 699, 731, 739, 782, 794, 807, 815], "ζ = 1/4*": [44, 44, 84, 118, 118, 163, 192, 192, 205, 218, 231, 231, 260, 306, 306, 308, 312, 323, 323, 331, 331, 365, 374, 374, 398, 398, 414, 431, 449, 452, 477, 477, 525, 525, 558, 558, 590, 599, 617, 635, 635, 646, 658, 658, 669, 669, 699, 701, 728, 735, 785, 794, 808, 814], "ζ = 1/2": [84, 84, 86, 86, 161, 161, 187, 187, 197, 197, 228, 228, 276, 276, 306, 306, 325, 325, 330, 330, 339, 339, 378, 378, 393, 393, 439, 439, 441, 441, 486, 486, 513, 513, 563, 563, 595, 595, 630, 630, 634, 634, 660, 660, 668, 668, 704, 704, 727, 727, 791, 791, 811, 811]}}, "density_of_states": {"bin_width_cm-1": 50, "percent_of_modes": [0, 1, 5, 8, 8, 6, 13, 6, 8, 5, 6, 10, 4, 8, 2, 7, 4]}, "mean_frequency_cm-1": 444, "mean_frequency_by_element_cm-1": {"Ga": 241, "Al": 406, "Te": 271, "O": 513}, "debye_temperature_of_the_mean_frequency_K": 852, "widest_gap_cm-1": 13, "branch_groups": [{"branches": 32, "range_cm-1": [0, 496], "kinetic_energy_percent": {"O": 50, "Ga": 18, "Te": 16, "Al": 15}}, {"branches": 22, "range_cm-1": [509, 828], "kinetic_energy_percent": {"O": 91}}], "zero_point_energy_meV_per_atom": 82.6, "vibrational_free_energy_meV_per_atom": {"50 K": 83, "100 K": 82, "200 K": 77, "298 K": 66, "600 K": -1, "1000 K": -144}, "vibrational_entropy_J_per_K_mol_atoms": {"50 K": 0.4, "100 K": 2.2, "200 K": 8.0, "298 K": 13.9, "600 K": 27.9, "1000 K": 39.8}, "isochoric_heat_capacity_J_per_K_mol_atoms": {"50 K": 1.1, "100 K": 4.9, "200 K": 12.3, "298 K": 17.0, "600 K": 22.4, "1000 K": 24.0}, "isochoric_specific_heat_at_298_K_J_per_g_K": 0.479, "mean_on_site_force_constant_N_per_m": {"Ga": 289, "Al": 292, "Te": 770, "O": 282}, "rms_displacement_along_one_axis_at_298_K_Å": {"Ga": 0.057, "Al": 0.057, "Te": 0.045, "O": 0.065}, "rms_displacement_along_one_axis_at_0_K_Å": {"Ga": 0.035, "Al": 0.042, "Te": 0.026, "O": 0.05}, "rms_displacement_by_axis_at_298_K_Å": {"Ga": {"c": 0.049, "perpendicular to c": 0.06}, "Al": {"c": 0.051, "perpendicular to c": 0.06}, "Te": {"c": 0.041, "perpendicular to c": 0.047}, "O": {"c": 0.058, "perpendicular to c": 0.068}}}, "structure": {"cell": {"a": 4.506, "c": 8.854}, "sites": [["Ga", "2a", 0, 0, 0], ["Al", "2a", 0, 0, 0.3303], ["Te", "2a", 0, 0, 0.6654], ["O", "4c", 0.1907, 0.1907, 0.4973], ["O", "4c", 0.1965, 0.1965, 0.1697], ["O", "4c", 0.1988, 0.1988, 0.8283]], "relaxed_in": "r²SCAN", "starting_structure": "a calculated one from the Alexandria database"}, "ground_state": {"method": "r²SCAN", "program": "dft", "energy_above_hull_meV_per_atom": 3, "magnetic_order": "none"}, "notes_on_the_results": {"notes": ["The zone's boundary is listed only where a wave doubles the cell. The softest mode there has 43% of its kinetic energy on Te, 26% on Ga and 24% on O, and moves the atoms mostly perpendicular to c."]}, "run_times": {"this_property": ["r²SCAN single point (18 atoms, 128 k-points): 19 s on 4 vCPUs (AMD EPYC).", "r²SCAN single point, 73 runs: from 9 s (18 atoms, 128 k-points) to 32 s (36 atoms, 64 k-points) on 16 vCPUs (AMD EPYC), summing to 24 min.", "r²SCAN DFPT permittivity and Born charges with their ground state (18 atoms, 72 k-points, further k-points of its own for the field's response): 33 s on 16 vCPUs (AMD EPYC).", "phonopy, phonon spectrum and thermal properties from given force constants (18 atoms): 4 s on 4 vCPUs (AMD EPYC).", "phonopy, phonon density of states from given force constants (18 atoms): 3 s on 4 vCPUs (AMD EPYC).", "phonopy, phonon dispersion from given force constants (18 atoms): 2 s on 4 vCPUs (AMD EPYC).", "Together these used 6.5 vCPU-hours."]}}